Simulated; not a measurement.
{"formula": "CuGaS2", "space_group": "I-42d", "property": "dielectric response", "method": {"name": "r²SCAN perturbation theory, at 0 K", "program": "dft", "known_error": "In our tests against measurements, in r²SCAN, electronic permittivities over 5, in transition metals' compounds, were typically 16% too high (12 crystals), and static ones under 20 in those compounds were 13% off (10, mostly measured at room temperature)."}, "notes": ["In our tests on crystals that have gaps under 1.5 eV and no Pb or Bi, the electronic permittivity was up to 40% off.", "Our six compounds of Cu had electronic permittivities 15 to 38% too high.", "The indices and the reflectance, at normal incidence, hold well below the gap and above the vibrations, and the polarisability is by Clausius and Mossotti's relation. A single permittivity is a mean over directions, and the single index and the reflectance follow from the mean electronic permittivity. The principal indices are listed lowest first, and the birefringence is their spread.", "Tensors have x along a and y in the plane of a and b, and a Born tensor is that of the atom at its site's listed position, with a row for each direction of the field.", "The listed frequencies are harmonic, at Γ and transverse, with each degenerate set given once. Stability away from Γ wasn't calculated.", "The static permittivity is for a cell that keeps its shape, so it leaves out any part from a piezoelectric strain.", "The remaining notes are on the crystal's structure and ground state.", "r²SCAN puts Cu's and Ag's filled d levels too high, so such a compound's gap is typically 0.6 to 1.1 eV too narrow, and can close."], "values": {"static_permittivity": 9.76, "electronic_permittivity": 7.43, "ionic_permittivity": 2.33, "refractive_index": 2.73, "principal_refractive_indices": [2.722, 2.729, 2.729], "birefringence": 0.007, "reflectance_below_the_gap": 0.215, "electronic_polarisability_Å3_per_formula_unit": 12.1, "static_permittivity_tensor": [[9.53, 0, 0], [0, 9.53, 0], [0, 0, 10.2]], "electronic_permittivity_tensor": [[7.45, 0, 0], [0, 7.45, 0], [0, 0, 7.41]], "born_charges_e": [{"site": "Cu", "mean": 0.65, "tensor": [[0.65, -0.14, 0], [0.14, 0.65, 0], [0, 0, 0.66]]}, {"site": "Ga", "mean": 2.75, "tensor": [[2.68, -0.17, 0], [0.17, 2.68, 0], [0, 0, 2.88]]}, {"site": "S", "mean": -1.7, "tensor": [[-1.46, 0, 0], [0, -1.87, 0.81], [0, 0.75, -1.77]]}], "infrared_active_frequencies_cm-1": [84, 101, 121, 168, 254, 267, 327, 353, 361], "permittivity_that_each_adds": [0.0, 0.09, 0.0, 0.01, 0.51, 0.46, 0.73, 0.2, 0.34], "other_optical_frequencies_cm-1": [107, 198, 297, 310, 350, 355], "highest_polar_longitudinal_frequency_cm-1": 390}, "measured": ["The measured highest zone-centre phonon that isn't an LO mode is 372 cm⁻¹, a mean of published values (quoted by Romero et al., arXiv:1102.0819, 2011).", "The measured static permittivity is 9.53, a mean over directions (quoted by Petousis et al., Scientific Data, 2017).", "A measured frequency includes anharmonicity, which a harmonic one leaves out, and a mode that the measurement doesn't see can lie higher.", "A static permittivity can change greatly with temperature where a phonon is soft.", "Measured: electronic permittivity 6.15 (chalcopyrite).", "Measured: electronic permittivity 6.15 (298 K).", "Measured: highest zone-centre phonon 372 cm⁻¹ (chalcopyrite, Raman spectroscopy).", "Measured: refractive index 2.67 (chalcopyrite).", "Measured: size of the birefringence 0.0057 (ne < no).", "Measured: static permittivity 7.6.", "Measured: static permittivity 8.5 (5 K, analysis of the exciton absorption edge)."], "structure": {"cell": {"a": 5.319, "c": 10.513}, "sites": [["Cu", "4a", 0, 0, 0], ["Ga", "4b", 0, 0, 0.5], ["S", "8d", 0.2501, 0.25, 0.125]], "relaxed_in": "r²SCAN", "starting_structure": "a measured one from the Crystallography Open Database"}, "ground_state": {"method": "r²SCAN", "program": "dft", "energy_above_hull_meV_per_atom": 0, "magnetic_order": "none"}, "notes_on_the_results": {"notes": ["Of the 2.33 that the ions add to the mean permittivity, 0.73 comes from the vibration at 327 cm⁻¹ (kinetic energy 67% S and 31% Ga), 0.51 from that at 254 cm⁻¹ (74% S, 16% Cu and 10% Ga) and 0.46 from that at 267 cm⁻¹ (79% S and 15% Cu). The polar vibrations' mean frequency, weighted by what each adds and taken over inverse squares, is 297 cm⁻¹. That leaves out those under 254 cm⁻¹, which together add only 0.10.", "The lowest optical vibration's kinetic energy is 76% Cu and 15% S, and the highest one's 83% S and 16% Ga."]}, "run_times": {"this_property": ["r²SCAN DFPT Γ-point phonons, permittivity and Born charges with their ground state (8 atoms, 147 k-points, 960-point k-mesh for the field's response in a reduced basis): 5.2 min on 16 vCPUs (AMD EPYC)."]}}